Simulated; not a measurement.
{"formula": "Ca2RhGa12", "space_group": "P4/mmm", "property": "orbital make-up of the electronic states", "method": {"name": "r²SCAN, with Löwdin's projections of the states", "program": "our DFT code", "known_error": "In our tests on 61 crystals, our DFT code and VASP agreed within 0.05 eV on a centre and 1 point on a share nine times in ten, but another choice of orbitals often changes a share by 10 to 60% of itself, and typically moves a centre by 0.1 eV, or by 0.3 for an early metal's d and 0.7 for a metal's p."}, "notes": ["Our DFT code projects the states on free atoms' orbitals, made orthogonal by Löwdin's method, and our own script averages over energy, so counts and shares are approximate.", "A shell's centre is the mean energy of the middle 80% of its filled states, over all its element's atoms, and its marks are the means around their 10% and 90% points. Its count includes its share of the bonds, so a formally empty shell has one too.", "Energies are from the Fermi level, and states are counted down to −12 eV, or −17 for Ga 4s and Ga 4p. A shell may have gaps between its marks, so its centre is a mean and needn't be a level. Weight in a distant band can pull a mark far out, and the centre too.", "Densities of states are of both spins, and are converged to about 5%, except beside narrow peaks and in dips. Those at the Fermi level are averaged over about 0.1 eV, so beside a steep edge they take in its tail.", "The rest of the states lies in shells that aren't named, such as most elements' outer s, or in no orbital, as between the atoms. Most metals' empty p shells aren't projected on, so their neighbours' counts and shares take in part of that weight.", "The empty d shell of Ca is projected on for the shares, and not for the counts.", "The d shell of Ca is wide enough to take in part of the neighbours' states, so its weight at the Fermi level can be too high."], "values": {"filled_shells": {"Rh 4d": {"electrons_per_atom": 8.4, "centre_eV": -2.71, "lower_mark_eV": -4.8, "upper_mark_eV": -1.2}, "Ga 4s": {"electrons_per_atom": 1.1, "centre_eV": -6.7, "lower_mark_eV": -10.0, "upper_mark_eV": -2.4}, "Ga 4p": {"electrons_per_atom": 2.2, "centre_eV": -3.56, "lower_mark_eV": -8.4, "upper_mark_eV": -0.8}}, "states_at_the_fermi_level_per_eV_per_atom": 0.29, "mean_states_per_eV_per_atom_in_ranges_from_the_fermi_level": {"−1.5 to 0 eV": 0.39, "−0.3 to 0 eV": 0.28, "0 to 0.3 eV": 0.29, "0 to 1.5 eV": 0.27}, "shares_at_the_fermi_level_percent": {"Ga 4p": 65, "Ca 3d": 14, "Ga 4s": 11, "Rh 4d": 7, "the rest": 3}, "states_at_the_fermi_level_per_eV_per_atom_of_its_element": {"Ca 3d": 0.32, "Rh 4d": 0.29, "Ga 4s": 0.039, "Ga 4p": 0.24}}, "structure": {"cell": {"a": 4.224, "c": 16.067}, "sites": [["Ca", "2g", 0, 0, 0.2471], ["Rh", "1a", 0, 0, 0], ["Ga", "2h", 0.5, 0.5, 0.1832], ["Ga", "2h", 0.5, 0.5, 0.3348], ["Ga", "4i", 0, 0.5, 0.0867], ["Ga", "4i", 0, 0.5, 0.4234]], "relaxed_in": "r²SCAN", "starting_structure": "a calculated one from the Alexandria database"}, "ground_state": {"method": "r²SCAN", "program": "our DFT code", "energy_above_hull_meV_per_atom": 15, "magnetic_order": "none"}, "notes_on_the_results": {"notes": ["Within 1.5 eV of the Fermi level the density of states, per eV and atom and averaged over about 0.1 eV, is highest (0.54) at −1.25 eV. Within 1.5 eV of the Fermi level it is lowest (0.16) at +0.50 eV.", "The remaining notes are on the crystal's structure and ground state.", "The crystal's relaxation began in space group P4/nbm with 30 atoms in the primitive cell, and ended within 0.03 Å of the higher symmetry of space group P4/mmm."]}, "run_times": {"this_property": ["Our DFT code, r²SCAN single point with density of states, 2 runs (15 atoms, 243 k-points, 1,024-point k-mesh for the density of states): 34 to 45 s each on 16 vCPUs (Intel Xeon).", "Of these, the runs added for the analysis of the shells (methods run: r²SCAN) used 12 vCPU-minutes.", "Of these, the runs added for the analysis of the Fermi level (methods run: r²SCAN) used 9.1 vCPU-minutes.", "A calculation may also rest on runs that weren't added for it."]}}